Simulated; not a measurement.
{"formula": "BaNbVO6", "space_group": "P3", "property": "infrared spectrum", "method": {"name": "r²SCAN, from the harmonic vibrations at Γ and the Born charges", "program": "dft", "known_error": "In our tests of r²SCAN on 200 measured infrared and Raman lines of 41 crystals, half of the frequencies were within 1.6% and nine in ten within 7%, soft ones worst, but no intensity was compared with a measurement."}, "notes": ["By symmetry, the optical modes are 8A + 8E, seen in both Raman and infrared spectra.", "Only a few kinds of bond are examined in naming a mode's motion, so it may also stretch others.", "The lines are at their harmonic, transverse frequencies. Stability away from Γ wasn't calculated. Intensities are areas, averaged over directions and for a mole of the formula as it's written. A relative one has the largest as 100. Brackets give the direction of the field that is absorbed. Only the main shares of the kinetic energy are given.", "The remaining notes are on the crystal's structure and ground state.", "In our tests on thirteen oxides of pentavalent V, the gap in r²SCAN was from 13% narrower than the measured one to 30% wider, and more often wider."], "values": {"infrared_active_lines": 16, "strongest_line_cm-1": 601, "its_intensity_km_per_mol": 5213, "total_intensity_km_per_mol": 10518, "highest_polar_longitudinal_frequency_cm-1": 836, "lines": [{"frequency_cm-1": 87, "symmetry": "E (⊥ c)", "relative_intensity": 6, "raman_active": true, "kinetic_energy": "Ba 61%, O 19%"}, {"frequency_cm-1": 108, "symmetry": "A (∥ c)", "relative_intensity": 2, "raman_active": true, "kinetic_energy": "Ba 52%, O 37%"}, {"frequency_cm-1": 182, "symmetry": "E (⊥ c)", "relative_intensity": 2, "raman_active": true, "kinetic_energy": "O 79%"}, {"frequency_cm-1": 192, "symmetry": "A (∥ c)", "relative_intensity": 0, "raman_active": true, "kinetic_energy": "Nb 52%, V 24%, O 19%"}, {"frequency_cm-1": 216, "symmetry": "A (∥ c)", "relative_intensity": 0, "raman_active": true, "kinetic_energy": "O 93%"}, {"frequency_cm-1": 233, "symmetry": "E (⊥ c)", "relative_intensity": 43, "raman_active": true, "kinetic_energy": "O 75%, Nb 16%"}, {"frequency_cm-1": 254, "symmetry": "A (∥ c)", "relative_intensity": 1, "raman_active": true, "kinetic_energy": "O 71%, V 22%"}, {"frequency_cm-1": 297, "symmetry": "E (⊥ c)", "relative_intensity": 14, "raman_active": true, "kinetic_energy": "O 58%, Nb 24%, V 18%"}, {"frequency_cm-1": 375, "symmetry": "E (⊥ c)", "relative_intensity": 12, "raman_active": true, "kinetic_energy": "O 89%"}, {"frequency_cm-1": 472, "symmetry": "A (∥ c)", "relative_intensity": 4, "raman_active": true, "kinetic_energy": "O 92%", "motion": "stretches V–O"}, {"frequency_cm-1": 516, "symmetry": "E (⊥ c)", "relative_intensity": 1, "raman_active": true, "kinetic_energy": "O 92%"}, {"frequency_cm-1": 555, "symmetry": "A (∥ c)", "relative_intensity": 10, "raman_active": true, "kinetic_energy": "O 72%, V 17%"}, {"frequency_cm-1": 601, "symmetry": "E (⊥ c)", "relative_intensity": 100, "raman_active": true, "kinetic_energy": "O 83%"}, {"frequency_cm-1": 700, "symmetry": "E (⊥ c)", "relative_intensity": 0, "raman_active": true, "kinetic_energy": "O 78%", "motion": "stretches V–O"}, {"frequency_cm-1": 752, "symmetry": "A (∥ c)", "relative_intensity": 0, "raman_active": true, "kinetic_energy": "O 97%"}, {"frequency_cm-1": 814, "symmetry": "A (∥ c)", "relative_intensity": 4, "raman_active": true, "kinetic_energy": "O 94%"}]}, "structure": {"cell": {"a": 5.203, "c": 5.691}, "sites": [["Ba", "1a", 0, 0, 0], ["Nb", "1b", "1/3", "2/3", 0.4543], ["V", "1c", "2/3", "1/3", 0.5493], ["O", "3d", 0.3961, 0.0156, 0.3083], ["O", "3d", 0.4084, 0.397, 0.6957]], "relaxed_in": "r²SCAN", "starting_structure": "a calculated one from the Alexandria database"}, "ground_state": {"method": "r²SCAN", "program": "dft", "energy_above_hull_meV_per_atom": 58, "magnetic_order": "none"}, "notes_on_the_results": {"notes": ["The Born charges, as means over directions and each element's atoms, are 2.97 for Ba, 5.49 for Nb, 5.11 for V and −2.26 for O. A line's dipole needn't follow from the mean Born charges, since their principal values run from 2.42 to 7.03 for Nb, from 2.58 to 6.37 for V and from −4.07 to −0.83 for O."]}, "run_times": {"this_property": ["r²SCAN DFPT Γ-point phonons, permittivity and Born charges with their ground state (9 atoms, 81 k-points, further k-points of its own for the field's response): 29 s on 16 vCPUs (Intel Xeon)."]}}